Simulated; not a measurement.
{"series": "On the (111) face of a bixbyite oxide, a metal atom takes 3 Me₂amd", "what_changes": "the compound", "about": "These values are gathered from the members' own records, and the series may have further members that aren't given here. A pair of members is compared in the methods that have both. The methods disagree on it if two put it in opposite orders, each by more than any stated margin, and it's otherwise too close to tell if one is within that margin. Signs are counted likewise. A percentage is null where the mean size is within the margin. Agreement between methods doesn't show that they're right.", "quantities": [{"quantity": "the energy to take up the last ligand from its acid, in eV", "methods_and_checks": ["A model of a step in thermal atomic layer etching. Materials and reagents are varied systematically, so this pair needn't be a known or workable etch. Each value is the energy of its equation's right side less the left, so a large positive one is a very unfavourable step. What isn't in square brackets is a gas. Each gas is the one written molecule, though some would condense or form dimers, as those of Al and Ga do strongly. Plane-wave PAW DFT, with no zero-point terms. Learned potentials proposed the structures, r²SCAN+rVV10 converged them, and any other method is a single point on those. RPBE has no dispersion term, so can put a state that dispersion binds, as it does a large adsorbed molecule, far too high. This sort missed our check against whether acetylacetone etches oxide powders continuously, a little or not at all, which tests only an order. Over 9 cases, the energy of an atom's whole removal from one flat face in r²SCAN+rVV10 put 7 of 20 like pairs (35%) in the measured order, where the mark was 75% and chance gives 50%. So these energies alone don't tell which oxides an acid etches. No other acid was tested. Split afterwards, 4 of 6 pairs of one valence were right, but only 3 of the other 14. The likely reason is that these energies lack the entropy of the gas that is used up, and so favour a metal that takes more ligands. With two or more ligands on the atom, one search alone can miss a far lower form. "], "members": [{"member": "In₂O₃", "note": "[In with 2 Me₂amd, 2 H] + H(Me₂amd) → [In with 3 Me₂amd, 3 H]. Me₂amd is N,N'-dimethylacetamidinate. By a learned potential, the surface with 3 Me₂amd on its In atom and 3 H on its O atoms is metastable by about 1.3 eV.", "r²SCAN+rVV10": -0.82, "HSE06-D3(BJ)": -0.82, "rev-vdW-DF2": -0.59, "RPBE": 0.72}, {"member": "Sc₂O₃", "note": "[Sc with 2 Me₂amd, 2 H] + H(Me₂amd) → [Sc with 3 Me₂amd, 3 H]. With 3 Me₂amd, the Sc atom has moved 2.4 Å from its site, and is already partly removed. Me₂amd is N,N'-dimethylacetamidinate. By a learned potential, the surface with 2 Me₂amd on its Sc atom and 2 H on its O atoms is metastable by about 1.9 eV.", "r²SCAN+rVV10": -0.64, "HSE06-D3(BJ)": -0.71, "rev-vdW-DF2": -0.47, "RPBE": 0.78, "ωB97M-V": -0.71}, {"member": "Y₂O₃", "note": "One of its states wasn't found as a sound minimum, though it may have one."}], "agreement": {"margin": 0.03, "all methods but RPBE": {"on_each_member's_sign": {"agree": 2, "disagree": 0}, "on_each_pair's_order": {"agree": 1, "disagree": 0}}, "all methods": {"on_each_member's_sign": {"agree": 0, "disagree": 2}, "on_each_pair's_order": {"agree": 1, "disagree": 0}}, "HSE06-D3(BJ) against r²SCAN+rVV10": {"on_each_member's_sign": {"agree": 2, "disagree": 0}, "on_each_pair's_order": {"agree": 1, "disagree": 0}, "mean_difference": -0.035, "mean_absolute_difference_as_percent_of_the_mean_size": 4.8, "mean_absolute_difference_in_changes_between_members_as_percent_of_their_mean_size": 38.9}, "rev-vdW-DF2 against r²SCAN+rVV10": {"on_each_member's_sign": {"agree": 2, "disagree": 0}, "on_each_pair's_order": {"agree": 1, "disagree": 0}, "mean_difference": 0.2, "mean_absolute_difference_as_percent_of_the_mean_size": 27.4, "mean_absolute_difference_in_changes_between_members_as_percent_of_their_mean_size": 33.3}, "RPBE against r²SCAN+rVV10": {"on_each_member's_sign": {"agree": 0, "disagree": 2}, "on_each_pair's_order": {"agree": 1, "disagree": 0}, "mean_difference": 1.48, "mean_absolute_difference_as_percent_of_the_mean_size": 202.7, "mean_absolute_difference_in_changes_between_members_as_percent_of_their_mean_size": 66.7}}}, {"quantity": "the energy for the atom to leave with its ligands, in eV", "methods_and_checks": ["A model of a step in thermal atomic layer etching. Materials and reagents are varied systematically, so this pair needn't be a known or workable etch. Each value is the energy of its equation's right side less the left, so a large positive one is a very unfavourable step. What isn't in square brackets is a gas. Each gas is the one written molecule, though some would condense or form dimers, as those of Al and Ga do strongly. Plane-wave PAW DFT, with no zero-point terms. Learned potentials proposed the structures, r²SCAN+rVV10 converged them, and any other method is a single point on those. RPBE has no dispersion term, so can put a state that dispersion binds, as it does a large adsorbed molecule, far too high. This sort missed our check against whether acetylacetone etches oxide powders continuously, a little or not at all, which tests only an order. Over 9 cases, the energy of an atom's whole removal from one flat face in r²SCAN+rVV10 put 7 of 20 like pairs (35%) in the measured order, where the mark was 75% and chance gives 50%. So these energies alone don't tell which oxides an acid etches. No other acid was tested. Split afterwards, 4 of 6 pairs of one valence were right, but only 3 of the other 14. The likely reason is that these energies lack the entropy of the gas that is used up, and so favour a metal that takes more ligands. With two or more ligands on the atom, one search alone can miss a far lower form. "], "members": [{"member": "In₂O₃", "note": "[In with 3 Me₂amd, 3 H] → [vacancy, 3 H] + In(Me₂amd)₃. By a learned potential, the surface with 3 Me₂amd on its In atom and 3 H on its O atoms is metastable by about 1.3 eV.", "r²SCAN+rVV10": 3.46, "HSE06-D3(BJ)": 3.35, "rev-vdW-DF2": 2.61, "RPBE": -0.96}, {"member": "Sc₂O₃", "note": "[Sc with 3 Me₂amd, 3 H] → [vacancy, 3 H] + Sc(Me₂amd)₃. With 3 Me₂amd, the Sc atom has moved 2.4 Å from its site, and is already partly removed. By a learned potential, the surface with 3 Me₂amd on its Sc atom and 3 H on its O atoms is metastable by about 1.4 eV.", "r²SCAN+rVV10": 3.91, "HSE06-D3(BJ)": 4.22, "rev-vdW-DF2": 3.22, "RPBE": -0.48, "ωB97M-V": 4.17}, {"member": "Y₂O₃", "note": "One of its states wasn't found as a sound minimum, though it may have one."}], "agreement": {"margin": 0.03, "all methods but RPBE": {"on_each_member's_sign": {"agree": 2, "disagree": 0}, "on_each_pair's_order": {"agree": 1, "disagree": 0}}, "all methods": {"on_each_member's_sign": {"agree": 0, "disagree": 2}, "on_each_pair's_order": {"agree": 1, "disagree": 0}}, "HSE06-D3(BJ) against r²SCAN+rVV10": {"on_each_member's_sign": {"agree": 2, "disagree": 0}, "on_each_pair's_order": {"agree": 1, "disagree": 0}, "mean_difference": 0.1, "mean_absolute_difference_as_percent_of_the_mean_size": 5.7, "mean_absolute_difference_in_changes_between_members_as_percent_of_their_mean_size": 93.3}, "rev-vdW-DF2 against r²SCAN+rVV10": {"on_each_member's_sign": {"agree": 2, "disagree": 0}, "on_each_pair's_order": {"agree": 1, "disagree": 0}, "mean_difference": -0.77, "mean_absolute_difference_as_percent_of_the_mean_size": 20.9, "mean_absolute_difference_in_changes_between_members_as_percent_of_their_mean_size": 35.6}, "RPBE against r²SCAN+rVV10": {"on_each_member's_sign": {"agree": 0, "disagree": 2}, "on_each_pair's_order": {"agree": 1, "disagree": 0}, "mean_difference": -4.41, "mean_absolute_difference_as_percent_of_the_mean_size": 119.5, "mean_absolute_difference_in_changes_between_members_as_percent_of_their_mean_size": 6.7}}}, {"quantity": "the energy of the whole removal from this site, in eV", "methods_and_checks": ["A model of a step in thermal atomic layer etching. Materials and reagents are varied systematically, so this pair needn't be a known or workable etch. Each value is the energy of its equation's right side less the left, so a large positive one is a very unfavourable step. What isn't in square brackets is a gas. Each gas is the one written molecule, though some would condense or form dimers, as those of Al and Ga do strongly. Plane-wave PAW DFT, with no zero-point terms. Learned potentials proposed the structures, r²SCAN+rVV10 converged them, and any other method is a single point on those. RPBE has no dispersion term, so can put a state that dispersion binds, as it does a large adsorbed molecule, far too high. This sort missed our check against whether acetylacetone etches oxide powders continuously, a little or not at all, which tests only an order. Over 9 cases, the energy of an atom's whole removal from one flat face in r²SCAN+rVV10 put 7 of 20 like pairs (35%) in the measured order, where the mark was 75% and chance gives 50%. So these energies alone don't tell which oxides an acid etches. No other acid was tested. Split afterwards, 4 of 6 pairs of one valence were right, but only 3 of the other 14. The likely reason is that these energies lack the entropy of the gas that is used up, and so favour a metal that takes more ligands. With two or more ligands on the atom, one search alone can miss a far lower form. "], "members": [{"member": "In₂O₃", "note": "[surface] + 3 H(Me₂amd) → [vacancy, 3 H] + In(Me₂amd)₃.", "r²SCAN+rVV10": -0.04, "HSE06-D3(BJ)": -0.05, "rev-vdW-DF2": 0.02, "RPBE": 0.35, "ωB97M-V": 0.02}, {"member": "Sc₂O₃", "note": "[surface] + 3 H(Me₂amd) → [vacancy, 3 H] + Sc(Me₂amd)₃.", "r²SCAN+rVV10": 0.85, "HSE06-D3(BJ)": 0.93, "rev-vdW-DF2": 0.88, "RPBE": 1.09, "ωB97M-V": 0.88}, {"member": "Y₂O₃", "note": "[surface] + 3 H(Me₂amd) → [vacancy, 3 H] + Y(Me₂amd)₃.", "r²SCAN+rVV10": 0.78, "HSE06-D3(BJ)": 0.79, "rev-vdW-DF2": 0.79, "RPBE": 0.78, "ωB97M-V": 0.82}], "agreement": {"margin": 0.03, "all methods but RPBE": {"on_each_member's_sign": {"agree": 2, "disagree": 0, "too_close_to_tell": 1}, "on_each_pair's_order": {"agree": 3, "disagree": 0}}, "all methods": {"on_each_member's_sign": {"agree": 2, "disagree": 1}, "on_each_pair's_order": {"agree": 3, "disagree": 0}}, "HSE06-D3(BJ) against r²SCAN+rVV10": {"on_each_member's_sign": {"agree": 3, "disagree": 0}, "on_each_pair's_order": {"agree": 3, "disagree": 0}, "mean_difference": 0.0267, "mean_absolute_difference_as_percent_of_the_mean_size": 6.0, "mean_absolute_difference_in_changes_between_members_as_percent_of_their_mean_size": 10.1}, "rev-vdW-DF2 against r²SCAN+rVV10": {"on_each_member's_sign": {"agree": 2, "disagree": 0, "too_close_to_tell": 1}, "on_each_pair's_order": {"agree": 3, "disagree": 0}, "mean_difference": 0.0333, "mean_absolute_difference_as_percent_of_the_mean_size": 6.0, "mean_absolute_difference_in_changes_between_members_as_percent_of_their_mean_size": 5.6}, "ωB97M-V against r²SCAN+rVV10": {"on_each_member's_sign": {"agree": 2, "disagree": 0, "too_close_to_tell": 1}, "on_each_pair's_order": {"agree": 3, "disagree": 0}, "mean_difference": 0.0433, "mean_absolute_difference_as_percent_of_the_mean_size": 7.8, "mean_absolute_difference_in_changes_between_members_as_percent_of_their_mean_size": 3.4}, "RPBE against r²SCAN+rVV10": {"on_each_member's_sign": {"agree": 2, "disagree": 1}, "on_each_pair's_order": {"agree": 3, "disagree": 0}, "mean_difference": 0.21, "mean_absolute_difference_as_percent_of_the_mean_size": 37.7, "mean_absolute_difference_in_changes_between_members_as_percent_of_their_mean_size": 43.8}}}, {"quantity": "the energy of the whole removal from the bulk crystal, in eV", "methods_and_checks": ["A model of a step in thermal atomic layer etching. Materials and reagents are varied systematically, so this pair needn't be a known or workable etch. Each value is the energy of its equation's right side less the left, so a large positive one is a very unfavourable step. What isn't in square brackets is a gas. Each gas is the one written molecule, though some would condense or form dimers, as those of Al and Ga do strongly. Plane-wave PAW DFT, with no zero-point terms. Learned potentials proposed the structures, r²SCAN+rVV10 converged them, and any other method is a single point on those. RPBE has no dispersion term, so can put a state that dispersion binds, as it does a large adsorbed molecule, far too high. This sort missed our check against whether acetylacetone etches oxide powders continuously, a little or not at all, which tests only an order. Over 9 cases, the energy of an atom's whole removal from one flat face in r²SCAN+rVV10 put 7 of 20 like pairs (35%) in the measured order, where the mark was 75% and chance gives 50%. So these energies alone don't tell which oxides an acid etches. No other acid was tested. Split afterwards, 4 of 6 pairs of one valence were right, but only 3 of the other 14. The likely reason is that these energies lack the entropy of the gas that is used up, and so favour a metal that takes more ligands. With two or more ligands on the atom, one search alone can miss a far lower form. "], "members": [{"member": "In₂O₃", "note": "[In's share of the crystal] + 3 H(Me₂amd) → In(Me₂amd)₃ + 1.5 H₂O.", "r²SCAN+rVV10": 1.19, "HSE06-D3(BJ)": 1.09, "rev-vdW-DF2": 0.94, "RPBE": 0.67, "ωB97M-V": 1.2}, {"member": "Sc₂O₃", "note": "[Sc's share of the crystal] + 3 H(Me₂amd) → Sc(Me₂amd)₃ + 1.5 H₂O.", "r²SCAN+rVV10": 2.23, "HSE06-D3(BJ)": 2.26, "rev-vdW-DF2": 2.05, "RPBE": 1.76, "ωB97M-V": 2.22}, {"member": "Y₂O₃", "note": "[Y's share of the crystal] + 3 H(Me₂amd) → Y(Me₂amd)₃ + 1.5 H₂O.", "r²SCAN+rVV10": 2.19, "HSE06-D3(BJ)": 2.19, "rev-vdW-DF2": 2.04, "RPBE": 1.67, "ωB97M-V": 2.2}], "agreement": {"margin": 0.03, "all methods but RPBE": {"on_each_member's_sign": {"agree": 3, "disagree": 0}, "on_each_pair's_order": {"agree": 2, "disagree": 0, "too_close_to_tell": 1}}, "all methods": {"on_each_member's_sign": {"agree": 3, "disagree": 0}, "on_each_pair's_order": {"agree": 2, "disagree": 0, "too_close_to_tell": 1}}, "HSE06-D3(BJ) against r²SCAN+rVV10": {"on_each_member's_sign": {"agree": 3, "disagree": 0}, "on_each_pair's_order": {"agree": 3, "disagree": 0}, "mean_difference": -0.0233, "mean_absolute_difference_as_percent_of_the_mean_size": 2.3, "mean_absolute_difference_in_changes_between_members_as_percent_of_their_mean_size": 12.5}, "rev-vdW-DF2 against r²SCAN+rVV10": {"on_each_member's_sign": {"agree": 3, "disagree": 0}, "on_each_pair's_order": {"agree": 2, "disagree": 0, "too_close_to_tell": 1}, "mean_difference": -0.193, "mean_absolute_difference_as_percent_of_the_mean_size": 10.3, "mean_absolute_difference_in_changes_between_members_as_percent_of_their_mean_size": 9.6}, "ωB97M-V against r²SCAN+rVV10": {"on_each_member's_sign": {"agree": 3, "disagree": 0}, "on_each_pair's_order": {"agree": 2, "disagree": 0, "too_close_to_tell": 1}, "mean_difference": 0.00333, "mean_absolute_difference_as_percent_of_the_mean_size": 0.5, "mean_absolute_difference_in_changes_between_members_as_percent_of_their_mean_size": 1.9}, "RPBE against r²SCAN+rVV10": {"on_each_member's_sign": {"agree": 3, "disagree": 0}, "on_each_pair's_order": {"agree": 3, "disagree": 0}, "mean_difference": -0.503, "mean_absolute_difference_as_percent_of_the_mean_size": 26.9, "mean_absolute_difference_in_changes_between_members_as_percent_of_their_mean_size": 4.8}}}]}